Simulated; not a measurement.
{"material": "amorphous Si₅₅B₂₄P₂₁ oxide", "nominal_atomic_percent": {"B": 8.04, "O": 66.5, "P": 7.04, "Si": 18.43}, "how_its_cells_were_made": "The learned potential PET-MAD-S 1.6 cooled 6 melts of about 100 atoms (starting temperature 4200 to 4500 K) at 120 K/ps, with its pressure corrected to DFT's, to 45% of their starting temperature, and then to 300 K in a few ps. VASP, in r²SCAN+rVV10 without spin, then relaxed each glass's atoms and volume at 0 K. Springs kept the hot anions from pairing. So fast a quench leaves more disorder than a real glass has, and the composition may really crystallise or unmix.", "caution": "Some of these results are doubtful; see the notes after them.", "cell": "Number 2 of 6. One cell's values scatter about the glass's.", "atoms_in_the_cell": {"B": 7, "O": 64, "P": 7, "Si": 18}, "structure": {"method": "A learned potential's quench, last relaxed in r²SCAN+rVV10 by our DFT code.", "cubic_cell_side_angstrom": 10.933, "positions_angstrom": {"B": [[1.81, 1.74, 9.87], [1.04, 5.52, 9.93], [0.46, 4.16, 2.8], [5.36, 10.05, 1.55], [9.4, 5.33, 2.84], [0.21, 3.97, 5.43], [5.49, 7.57, 8.5]], "O": [[7.04, 9.59, 10.28], [5.92, 9.21, 2.48], [6.76, 0.65, 3.9], [3.1, 2.14, 9.88], [6.75, 7.88, 7.77], [6.58, 5.82, 5.62], [9.37, 3.66, 8.8], [5.16, 2.57, 8.35], [4.61, 6.87, 7.58], [5.57, 1.19, 6.14], [5.06, 0.34, 9.55], [6.75, 7.18, 3.66], [3.91, 3.19, 1.83], [5.12, 5.18, 3.62], [1.35, 3.45, 2.06], [0.49, 7.26, 4.91], [7.34, 3.39, 5.32], [2.11, 9.02, 4.07], [6.55, 9.68, 5.71], [0.26, 7.48, 7.31], [9.24, 0.07, 10.2], [5.55, 2.61, 10.84], [10.83, 8.65, 3.05], [1.87, 6.21, 9.36], [9.01, 2.22, 3.77], [4.86, 8.82, 8.86], [2.44, 6.62, 6.27], [8.47, 8.81, 2.35], [9.4, 8.64, 9.06], [4.65, 7.28, 4.98], [7.21, 4.49, 7.6], [2.78, 2.35, 4.05], [8.84, 8.38, 6.5], [1.95, 0.29, 5.46], [7.01, 7.12, 1.01], [0.13, 4.73, 10.45], [9.79, 2.47, 0.18], [4.33, 10.52, 4.47], [3.31, 9.05, 6.37], [1.44, 0.55, 10.47], [10.8, 0.4, 1.43], [0.51, 5.14, 6.39], [5.58, 0.46, 1.64], [7.75, 5.22, 10.15], [8.45, 4.73, 3.64], [8.18, 0.84, 1.57], [5.66, 4.98, 0.83], [4.72, 9.5, 0.5], [5.71, 6.73, 9.66], [9.15, 6.18, 8.08], [10.3, 4.65, 2.13], [1.74, 9.61, 1.25], [0.83, 2.51, 9.3], [2.28, 1.07, 1.82], [9.35, 6.68, 2.9], [6.5, 2.8, 2.28], [0.8, 2.74, 5.83], [7.82, 10.34, 7.93], [0.58, 4.41, 4.13], [5.18, 3.86, 6.23], [9.67, 3.86, 5.63], [1.76, 6.84, 2.74], [10.16, 7.78, 0.69], [3.18, 2.23, 6.65]], "P": [[1.19, 7.88, 3.57], [6.59, 4.41, 6.23], [0.92, 6.57, 6.24], [9.76, 7.96, 2.07], [1.36, 0.06, 1.03], [8.73, 3.44, 4.51], [5.67, 6.31, 4.34]], "Si": [[4.74, 2.36, 6.83], [4.69, 1.87, 9.72], [6.84, 1.22, 2.38], [2.94, 10.0, 5.1], [7.41, 9.09, 6.95], [6.48, 6.03, 10.84], [8.38, 9.89, 9.41], [9.47, 0.94, 0.62], [10.49, 3.29, 9.92], [5.4, 3.46, 1.27], [2.61, 2.54, 2.47], [7.0, 8.05, 2.3], [8.39, 4.93, 8.72], [5.42, 9.77, 9.99], [5.82, 0.02, 5.03], [3.81, 7.51, 6.41], [9.6, 7.69, 7.77], [2.11, 1.92, 5.47]]}}, "density": {"method": "The volume that VASP's r²SCAN+rVV10 gave after the learned potential's quench.", "known_error": "It was 4% from the measured density (root mean square) in 45 oxide glasses and dense films.", "g_per_cm3": 2.31}, "thermal_conductivity": {"method": "Calculated by the harmonic theory of Allen and Feldman, in r²SCAN+rVV10 without spin, by our plane-wave PAW DFT code. That relaxed the cell's atoms again at its volume, to 0.003 eV/Å, and found its force constants by perturbation theory, at 500 eV and Γ. They were interpolated to 4×4×4 wavevectors, with the long-ranged forces of the Born charges. A mode's diffusivity sums its couplings to the others by the heat flux, and we gave that sum's delta function a Gaussian's standard deviation of 1.7 meV, which is four spacings of the lower half of the modes. The modes have Bose–Einstein statistics, and the structure is frozen at every temperature. Anharmonicity, the long free paths of sound waves, any electrons' heat and a film's interfaces are left out.", "known_error": "It usually reads low, and it failed its check on films. For about 55 bulk oxide glasses at room temperature, it gave a median 0.8 of the measured value, and 0.65 to 1.1 for eight in ten. About a quarter of those were measured as diffusivities, which we multiplied by our own heat capacities. For 19 oxide and nitride films the median was 0.8 too, but that range was 0.5 to 1.6, and it predicted the changes between one laboratory's films no better than assuming none. In–Zn and In–Ga–Zn oxides read 0.45 to 0.75, and no oxide of Hf or Zr could be checked. Other temperatures are nearly unchecked, and the cold values can be much lower still, as Si₃N₄'s was at 100 K.", "at_300_k_w_per_m_k": 0.8, "along_x_y_and_z_at_300_k_w_per_m_k": [0.816, 0.807, 0.778], "by_temperature_w_per_m_k": {"100 K": 0.398, "150 K": 0.55, "200 K": 0.659, "250 K": 0.739, "300 K": 0.8, "400 K": 0.887, "500 K": 0.944, "600 K": 0.982}}, "dielectric_response": {"method": "Perturbation theory in r²SCAN+rVV10 by our DFT code, on a shifted 2×2×2 mesh, with the ions' part from the harmonic modes at Γ. One soft mode can dominate that part in a cell.", "known_error": "These weren't themselves checked against measurements. In 356 oxide cells both constants were a median 2% above those of a method in VASP, whose static constant erred by about 25% against measured oxides. That one was 1.6 to 1.8 times too high for five of nine films with much La or Zr, and only 0.4 to 0.6 of the four highest measured constants, those of Nb₂O₅, SrTa₂O₆, LaLuO₃ and a bismuth borate.", "electronic_dielectric_constant": 2.24, "static_dielectric_constant": 4.15, "mean_born_charges_e": {"B": 2.21, "O": -1.56, "P": 3.48, "Si": 3.33}}, "notes_on_the_results": {"caution": ["In this cell, as last relaxed in r²SCAN+rVV10 by our DFT code, boron has only two neighbours within 2 Å at 1 of 7 sites. The learned potential's fast quench often leaves such atoms, which a real glass needn't have. In r²SCAN+rVV10, cells with them typically have a harmonic mode at 1,800 to 2,100 cm⁻¹, which cells without them lack."]}, "run_times": ["r²SCAN+rVV10 relaxation, perturbation theory with a field and Allen–Feldman sums in our DFT code (96 atoms): 395 s on 16 vCPUs (AMD EPYC)."]}